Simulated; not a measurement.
{"formula": "CuBSe2", "space_group": "I-42d", "property": "effective masses", "method": {"name": "r²SCAN without spin–orbit coupling or phonons, as the bare bands' conductivity masses, averaged over each edge's carriers at 300 K", "program": "The DFT code and BoltzTraP2 26.3.1", "known_error": "In our tests against HSE06 with spin–orbit coupling, r²SCAN's mean masses were 8% off for the electrons of 12 semiconductors and 13% off for the holes of nine, which were mostly too light."}, "notes": ["A carrier's mass is the harmonic mean over directions.", "The distance to the next band is the least at one k-point, among the states within 0.1 eV of the edge.", "The remaining notes are on the crystal's structure and ground state.", "r²SCAN puts Cu's and Ag's filled d levels too high, so such a compound's gap is typically 0.6 to 1.1 eV too narrow, and can close."], "values": {"electron_mass_mₑ": 0.44, "electron_masses_by_direction_mₑ": {"in the ab plane": 0.37, "along c": 0.74}, "electron_density_of_states_mass_mₑ": 0.46, "effective_density_of_conduction_states_at_300_K_per_cm3": 7.8e+18, "conduction_bottom_at": "Γ", "distance_to_the_next_conduction_band_eV": 0.57, "hole_mass_mₑ": 0.57, "hole_masses_by_direction_mₑ": {"in the ab plane": 0.67, "along c": 0.44}, "hole_density_of_states_mass_mₑ": 0.56, "effective_density_of_valence_states_at_300_K_per_cm3": 1.1e+19, "valence_top_at": "Γ", "distance_to_the_next_valence_band_eV": 0.23}, "structure": {"cell": {"a": 5.287, "c": 9.67}, "sites": [["Cu", "4a", 0, 0, 0], ["B", "4b", 0, 0, 0.5], ["Se", "8d", 0.2964, 0.25, 0.125]], "relaxed_in": "r²SCAN", "starting_structure": "a calculated one from the Materials Project"}, "ground_state": {"method": "r²SCAN", "program": "dft", "energy_above_hull_meV_per_atom": 42, "magnetic_order": "none"}, "run_times": {"this_property": ["r²SCAN single point with band energies, 3 runs (8 atoms, 75 k-points): from 8 s (bands at 50 k-points) to 16 s (bands at 186 k-points) on 4 vCPUs (AMD EPYC), summing to 37 s.", "r²SCAN single point with band energies, 3 runs (8 atoms, 75 k-points): from 15 s (bands at 259 k-points) to 21 s (bands at 320 k-points) on 16 vCPUs, summing to 57 s.", "BoltzTraP2, band interpolation and Boltzmann transport (8 atoms, 5 bands, 603 irreducible k-points): 33 s on 4 vCPUs (AMD EPYC).", "Together these used 20 vCPU-minutes."]}}